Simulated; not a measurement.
{"formula": "FeSe2", "space_group": "Pa-3", "property": "point defect", "of": {"defect": "S on Se's site"}, "method": {"name": "r²SCAN supercell at one k-point, searched from several starting structures in PBEsol, corrected for its size, and set against HSE06's band edges", "program": "VASP 6.6.1, with our DFT code for the band edges and the permittivity, and pydefect 0.10.1 for the correction"}, "notes": ["Charges from +2 to −2 were calculated, in a supercell of 48 atoms whose images lie 10.0 Å apart. There, at one mean-value k-point, away from Γ, VASP relaxed 15 defect structures with PBEsol, and then, with r²SCAN, the best at each charge that the defect held. A relaxation stops, often at its first step in the second functional, once it is predicted to gain under 4 meV more in the first or 8 meV in the second, and that gain is counted. One that runs out of steps may have up to 50 meV left. The size correction (after Kumagai and Oba) uses a static permittivity of 21, from our DFT code's perturbation theory with r²SCAN. That functional gives this crystal a direct gap of only 0.47 eV, so the permittivity is a rough one, from a coarse k-mesh that avoids the points of high symmetry.", "The remaining notes are on the crystal's structure and ground state.", "A real form can lie above another if it is made at high pressure or temperature. DFT can also misrank two forms, as r²SCAN puts rutile above anatase, and hcp Co above bcc."], "caution": "Some of these results are doubtful; see the notes after them.", "values": {"host_band_gap_eV": 1.58, "stable_charges": [1, 0], "transition_levels": [{"charges": "+1/0", "above_valence_band_eV": 1.21, "below_conduction_band_eV": 0.38}], "formation_energy_with_fermi_level_at_valence_band_top_eV": {"+1": -1.06, "0": 0.14}, "formation_energy_with_fermi_level_in_mid_gap_eV": -0.27, "growth_for_these_energies": {"favours_the_defect": "most", "chemical_potentials_from_elements_at_0_K_eV": {"S": -0.29, "Se": 0.0}, "in_equilibrium_with": ["the phases into which the crystal would decompose, in its place", "elemental Se", "solid Fe₄Se₅ from our own calculations", "solid FeS₂ from the Materials Project"]}, "unpaired_electrons": {"+1": 1, "0": 0}, "capture_of_a_carrier": {"charge_before": 0, "captures": "hole", "zero_phonon_line_eV": 1.21, "relaxation_energy_eV": 0.1, "mean_phonon_energy_meV": 26, "huang_rhys_factor": 3.9, "classical_barrier_to_nonradiative_capture_eV": 3.01, "emission_peak_if_radiative_eV": 1.11, "emission_width_at_300_K_eV": 0.18}}, "structure": {"cell": {"a": 5.771}, "sites": [["Fe", "4a", 0, 0, 0], ["Se", "8c", 0.3775, 0.3775, 0.3775]], "relaxed_in": "r²SCAN", "starting_structure": "a calculated one from the Materials Project"}, "ground_state": {"method": "r²SCAN", "program": "our DFT code", "energy_above_hull_meV_per_atom": 52, "magnetic_order": "none"}, "notes_on_the_results": {"notes": ["Aligned by the mean electrostatic potential, HSE06's valence-band top lies 0.89 eV below r²SCAN's, and its conduction-band bottom 0.22 eV above r²SCAN's, whose gap is 0.47 eV with the supercell's settings. Unless it is said below, a deep level stays put while those edges move, so its depth changes by that edge's shift.", "At a charge of 0, it has 3 Fe at 2.34 Å and 1 Se at 2.39 Å, where Se had 3 Fe at 2.40 Å and 1 Se at 2.45 Å. At a charge of +1, with one unpaired electron and 65% of the atoms' spin on one Fe, it has 3 Fe at 2.31 to 2.39 Å and 1 Se at 2.38 Å, where Se had 3 Fe at 2.40 Å and 1 Se at 2.45 Å.", "These energies put the crystal 52 meV per atom above its competing phases of other formulas, so it is taken as level with them, which narrows the chemical potentials' range or fixes them.", "At a charge of 0 the defect can capture a hole from the valence-band top, which frees 1.21 eV. The atoms then move, by 1.1 amu^½ Å in mass-weighted distance, and give 0.10 eV to phonons, so the emission peaks at 1.11 eV. By the forces that set off that motion, the phonons' mean energy is 26 meV, and so the Huang–Rhys factor is 3.9. That makes the band 0.12 eV wide at half its height in the cold, and 0.18 eV at 300 K. The two states' parabolas cross 3.0 eV up, which is the classical barrier to capture without light. Any error in HSE06's gap passes into these energies. Stiff modes rule the phonons' mean energy, so the Huang–Rhys factor is a lower bound. In our tests in GaN, this method's emission peaks were 0.15 to 0.9 eV too low.", "With the Fermi level less than 1.06 eV above the valence-band top its energy is below zero, so it would form until it had pushed the Fermi level back. No growth is in equilibrium with so unstable a crystal. Its own atoms' chemical potentials are on average 0.05 eV higher than those that are used, and one element's may be many times that, which would shift the formation energies, but not the levels.", "By this method, the hole at a charge of +1 is centred on the host's Fe, and no opposite charge draws it to this S. So the perfect crystal may hold such a hole about as well, which wasn't tested in the same way, and the level (+1/0) may not be the defect's own. An electron that might trap itself beside it wasn't sought. Only the nearest neighbours are listed, so longer bonds may be left out. HSE06 may make the gap of a non-magnetic compound of Fe far too wide, as it does pyrite's by over 1 eV, so levels may lie nearer one edge or both than is given. The edges' error also passes into the formation energies of charged states, and of those with a shallow or localised carrier.", "The remaining notes are on the crystal's structure and ground state.", "Another structure of this formula, a measured one (COD 9017436) in space group Pnnm, lies 31 meV per atom below the crystal.", "In r²SCAN, a gap as narrow as this crystal's is often half the real one, or less."], "on_the_method": {"known_error": "This sort of defect wasn't checked systematically, but donors' levels deeper than 0.1 eV were 0.4 eV from measured ones on average, and anion vacancies' 0.6 eV; formation energies were 0.5 eV off for Schottky and Frenkel pairs, nearly all in halides, and a like calculation of neutral oxygen vacancies was 0.8 eV off."}}, "run_times": {"this_property": ["Our DFT code, r²SCAN single point (12 atoms, 54 k-points): 8 s on 4 vCPUs (Intel Xeon).", "Our DFT code, HSE06 single point with band energies (12 atoms, 5×5×5 k-mesh, bands at 1 k-point): 2.2 min on 16 vCPUs (Intel Xeon).", "Our DFT code, r²SCAN single point with band energies (12 atoms, 5×5×5 k-mesh, bands at 4 k-points): 4 s on 4 vCPUs (AMD EPYC).", "Our DFT code, r²SCAN DFPT permittivity and Born charges with their ground state (12 atoms, 54 k-points): 4.0 min on 4 vCPUs (AMD EPYC).", "Our DFT code, r²SCAN DFPT Γ-point phonons with their ground state (12 atoms, 54 k-points): 12 min on 16 vCPUs (Intel Xeon).", "pydefect, finite-size charge corrections, 16 runs: 2 s each on 4 vCPUs (AMD EPYC), summing to 32 s.", "Its runs, timed or not, include those on the perfect crystal, and any on an element, but not those behind its hull of competing phases."]}}